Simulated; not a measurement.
{"formula": "PbTe", "space_group": "Fm-3m", "property": "the optical frequencies, with the atoms that move in each", "method": {"name": "lattice dynamics at Γ, starting from the crystal as relaxed in r²SCAN+D3", "program": "our DFT code", "run_in": "r²SCAN+D3", "as_run": ["Our DFT code calculated the vibrations at Γ by perturbation theory in r²SCAN+D3, for the relaxed crystal."], "in_general": "The harmonic frequencies at the zone centre of the primitive cell are calculated in the ground state's own method and magnetic order, for a metal or an insulator. They leave out the longitudinal shift, anharmonicity and the rest of the zone, so they can't show that a crystal is stable. Against 15 or more crystals' measurements, r²SCAN's and HSE06's highest frequency was typically 2 or 3% off, more if soft. Our DFT code gives the force constants, or VASP the forces on displaced atoms, from which our own scripts take them. The scripts impose the crystal's symmetry and the acoustic sum rule, and find the modes."}, "notes": ["Our DFT code calculated the vibrations at Γ by perturbation theory in r²SCAN+D3, for the relaxed crystal."], "values": {"lowest_optical_vibration_at_Γ_in_cm⁻¹": 32, "highest_vibration_at_Γ_without_the_longitudinal_shift_in_cm⁻¹": 32}, "structure": {"cell": {"a": 6.493}, "sites": [["Pb", "4a", 0, 0, 0], ["Te", "4b", 0.5, 0.5, 0.5]], "relaxed_in": "r²SCAN+D3", "starting_structure": "a measured one from the Crystallography Open Database"}, "notes_on_the_results": {"notes": ["Optical vibrations at Γ in cm⁻¹: 32 (×3). Its kinetic energy is 62% Te and 38% Pb. In a polar crystal these are the transverse frequencies.", "Each element's frequency in cm⁻¹, if one of its atoms moved in every primitive cell, all in step, with the other atoms held, as a root mean square over sites and directions: Pb 20 and Te 25. The root mean square of all the frequencies at Γ, with the three acoustic ones as zero, is 23 cm⁻¹."]}, "run_times": {"this_calculation": ["Our DFT code, r²SCAN+D3 DFPT Γ-point phonons with their ground state, 2 runs (2 atoms): 12 s (7×7×7 k-mesh) and 27 s (11×11×11 k-mesh) on 4 vCPUs (Intel Xeon)."]}}